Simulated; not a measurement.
{"formula": "Sr5Nb4O15", "space_group": "P-3m1", "property": "electronic permittivity and Born charges", "method": {"name": "HSE06 perturbation theory, with the ions held, on the structure from r²SCAN", "program": "dft", "known_error": "In our tests of HSE06 on 19 crystals without moments, the electronic permittivity was typically 2% from the measured one, and at worst 35% too low."}, "notes": ["Those differ slightly, which adds to the error of any difference between the runs, and can by itself fail a check.", "The indices and the reflectance, at normal incidence, hold well below the gap and above the vibrations, and the polarisability is by Clausius and Mossotti's relation. A single permittivity is a mean over directions, and the single index and the reflectance follow from the mean electronic permittivity. The principal indices are listed lowest first, and the birefringence is their spread.", "Tensors have x along a and y in the plane of a and b, and a Born tensor is that of the atom at its site's listed position, with a row for each direction of the field. An element's sites are numbered in the structure's order.", "The remaining notes are on the crystal's structure and ground state.", "In a wide-gap oxide of Ti, V, Nb, Ta, Mo or W, the gap in r²SCAN is typically 0 to 15% below the measured edge of absorption, by our tests."], "caution": "Some of these results are doubtful; see the notes after them.", "structure": {"cell": {"a": 5.666, "c": 11.502}, "sites": [["Sr", "1a", 0, 0, 0], ["Sr", "2d", "1/3", "2/3", 0.2183], ["Sr", "2d", "1/3", "2/3", 0.5629], ["Nb", "2c", 0, 0, 0.321], ["Nb", "2d", "1/3", "2/3", 0.894], ["O", "3e", 0.5, 0, 0], ["O", "6i", 0.1656, 0.8344, 0.8062], ["O", "6i", 0.169, 0.831, 0.3917]], "relaxed_in": "r²SCAN", "starting_structure": "a guess, made by putting other elements into another crystal's structure, and relaxing or resizing it with learned potentials"}, "values": {"electronic_permittivity": 4.25, "refractive_index": 2.06, "principal_refractive_indices": [1.988, 2.097, 2.097], "birefringence": 0.109, "reflectance_below_the_gap": 0.12, "electronic_polarisability_Å3_per_formula_unit": 39.7, "electronic_permittivity_tensor": [[4.4, 0, 0], [0, 4.4, 0], [0, 0, 3.95]], "born_charges_e": [{"site": "Sr1", "mean": 2.43, "tensor": [[2.68, 0, 0], [0, 2.68, 0], [0, 0, 1.93]]}, {"site": "Sr2", "mean": 2.54, "tensor": [[2.7, 0, 0], [0, 2.7, 0], [0, 0, 2.23]]}, {"site": "Sr3", "mean": 2.93, "tensor": [[2.72, 0, 0], [0, 2.72, 0], [0, 0, 3.36]]}, {"site": "Nb1", "mean": 5.92, "tensor": [[6.33, 0, 0], [0, 6.33, 0], [0, 0, 5.11]]}, {"site": "Nb2", "mean": 7.28, "tensor": [[7.84, 0, 0], [0, 7.84, 0], [0, 0, 6.16]]}, {"site": "O1", "mean": -2.95, "tensor": [[-1.81, 0, 0], [0, -4.42, -1.96], [0, -1.63, -2.64]]}, {"site": "O2", "mean": -2.77, "tensor": [[-3.53, 1.06, -1.41], [1.06, -2.31, 0.82], [-1.23, 0.71, -2.47]]}, {"site": "O3", "mean": -2.38, "tensor": [[-2.97, 0.81, -0.6], [0.81, -2.03, 0.35], [-0.71, 0.41, -2.15]]}]}, "ground_state": {"method": "r²SCAN", "program": "dft", "energy_above_hull_meV_per_atom": 15, "magnetic_order": "none"}, "notes_on_the_results": {"notes": ["The field's k-mesh was a little too coarse. So HSE06's response is corrected by two thirds of the change that r²SCAN shows from that mesh to a converged one, since HSE06's electronic permittivity changed by about that share in our tests. Uncorrected, the mean electronic permittivity is 4.21.", "The structure's stability wasn't tested in HSE06. In r²SCAN a vibration at Γ is imaginary, at 118i cm⁻¹.", "The remaining notes are on the crystal's structure and ground state.", "The crystal lies 15 meV per atom above another structure of this formula, a measured one (COD 8101224) in space group P-3c1."]}, "run_times": {"this_property": ["HSE06 single point (24 atoms, 9 k-points): 14 s on 16 vCPUs (AMD EPYC).", "HSE06 DFPT permittivity and Born charges with their ground state (24 atoms, 9 k-points): 3.6 min on 16 vCPUs (AMD EPYC).", "r²SCAN DFPT permittivity and Born charges with their ground state (24 atoms, 9 k-points): 77 s on 4 vCPUs (AMD EPYC).", "r²SCAN DFPT permittivity and Born charges with their ground state (24 atoms, 36 k-points, further k-points of its own for the field's response): 20 s on 16 vCPUs (AMD EPYC).", "Together these used 72 vCPU-minutes."]}}